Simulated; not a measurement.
{"material": "Pmc2₁ ScAlN₂(010) on graphene", "what": "A dielectric film's permittivity, and the inverse capacitance of its ideal interface, calculated in r²SCAN+rVV10", "check_against_measurements": "The interface capacitance from this method failed its check against measurements, so it is only an ideal, abrupt interface's and shouldn't be taken for a real device's. On six measured capacitors it did worse than guessing, being about 60 m²/F too low for two of amorphous Al₂O₃, for which sapphire stood in, and from 7 too low to 9 too high for the others. The permittivities were far better than guessing, but also missed the bars that were set beforehand: the static one through a few crystals with soft modes, and the electronic one narrowly.", "cell": {"method": "Both lattices are from r²SCAN+rVV10 in VASP, and the channel is strained to fit the film. This is the pair's smallest fit, whose faces needn't be those that would grow. The learned potential PET-MAD, with D3's dispersion, relaxed 32 placings and chose the endings and how the two lie, on a thicker channel that was then cut to one layer. r²SCAN+rVV10 in our DFT code then relaxed the stack to 0.01 eV/Å, within any symmetry that it nearly had, and with the channel's furthest plane of atoms held where that potential left it. The DFT runs have no spin. It wasn't searched for unstable modes, and nothing tests whether the two would react.", "film": {"bulk_lattice_lengths_A": [3.322, 5.916, 4.934], "atoms": 160, "thickness_between_outer_atoms_A": 21.5, "plane_at_the_interface_before_relaxing": "5 N and 5 Sc"}, "channel": {"bulk_lattice_lengths_A": [2.456, 2.456, 6.64], "atoms": 32, "thickness_between_outer_atoms_A": 0.8, "plane_at_the_interface_before_relaxing": "32 C", "strain_in_the_plane": "+0.4% and −2.4%"}, "shortest_distance_across": "2.77 Å, from the channel's C to the film's Sc"}, "warnings": ["The film is one ordered cell that stands in for an alloy, and its face is named on that cell's axes.", "The film meets the channel with a bare cut of its crystal, whose atoms lack neighbours. A real, passivated face may lie further off, and each Å of vacuum adds 11.3 m²/F."], "with_frozen_ions": {"method": "r²SCAN+rVV10, with electrons and then holes drawn in by a charged sheet over the film. The ions are frozen.", "program": "our DFT code", "no_value": "The gate changed the filling of the film's own levels by more than our limit, which is 2% of the added carriers, with both electrons and holes. That says nothing of a real stack's leakage, since this functional's gaps are too narrow and the levels may belong to the film's cut faces."}, "bulk_crystal": {"method": "The dielectric response of the film's bulk crystal in r²SCAN+rVV10, along the film's normal, at 0 K and in a fixed cell", "program": "our DFT code", "known_error": "Against measurements, the electronic value was 5% too high on average (41 crystals). The static one was a median of 5% off (43), but up to 60% too high where a mode is soft, and over three times too high in rutile.", "pressure_at_this_lattice_GPa": -0.7, "static_permittivity": 9.84, "electronic_permittivity": 5.24}, "structure": {"about": "As relaxed above. The first 160 atoms are the film's.", "cell_in_the_plane_A": [[0.0, 4.934], [-16.609, 0.0]], "symbols": "Sc N Al N N Al N Sc Sc N Al N N Al N Sc Sc N Al N N Al N Sc Sc N Al N N Al N Sc Sc N Al N N Al N Sc Sc N Al N N Al N Sc Sc N Al N N Al N Sc Sc N Al N N Al N Sc Sc N Al N N Al N Sc Sc N Al N N Al N Sc Sc N Al N N Al N Sc Sc N Al N N Al N Sc Sc N Al N N Al N Sc Sc N Al N N Al N Sc Sc N Al N N Al N Sc Sc N Al N N Al N Sc Sc N Al N N Al N Sc Sc N Al N N Al N Sc Sc N Al N N Al N Sc Sc N Al N N Al N Sc C C C C C C C C C C C C C C C C C C C C C C C C C C C C C C C C", "positions_A": "-13.30 4.87 30.85; -13.30 2.83 30.81; -11.64 2.39 29.97; -11.64 0.46 29.83; -11.64 2.93 28.16; -11.64 4.80 28.04; -13.30 0.28 27.13; -13.30 2.44 27.08; -13.31 -0.03 25.01; -13.31 2.75 24.96; -11.64 2.34 24.04; -11.64 0.46 23.93; -11.65 2.93 22.27; -11.65 4.81 22.15; -13.31 0.28 21.22; -13.31 2.44 21.18; -13.31 -0.03 19.11; -13.31 2.75 19.06; -11.65 2.34 18.13; -11.65 0.46 18.02; -11.65 2.93 16.36; -11.65 4.81 16.25; -13.31 0.28 15.31; -13.31 2.44 15.26; -13.32 -0.03 13.19; -13.32 2.75 13.13; -11.66 2.34 12.23; -11.66 0.46 12.13; -11.66 2.93 10.43; -11.66 4.85 10.32; -13.30 0.37 9.45; -13.30 2.42 9.36; -9.98 4.87 30.85; -9.98 2.83 30.81; -8.32 2.39 29.97; -8.32 0.46 29.83; -8.32 2.93 28.16; -8.32 4.80 28.04; -9.98 0.28 27.13; -9.98 2.44 27.08; -9.98 -0.03 25.01; -9.98 2.75 24.97; -8.32 2.34 24.04; -8.32 0.46 23.93; -8.32 2.93 22.27; -8.32 4.81 22.15; -9.98 0.28 21.23; -9.98 2.43 21.18; -9.99 -0.03 19.11; -9.99 2.74 19.07; -8.33 2.34 18.15; -8.33 0.46 18.04; -8.33 2.93 16.38; -8.33 4.81 16.26; -9.99 0.28 15.34; -9.99 2.43 15.29; -10.01 -0.03 13.23; -10.01 2.74 13.17; -8.33 2.33 12.28; -8.34 0.46 12.20; -8.33 2.93 10.49; -8.33 4.84 10.41; -9.97 0.37 9.56; -9.97 2.40 9.43; -6.66 4.87 30.85; -6.66 2.83 30.81; -5.00 2.39 29.97; -5.00 0.46 29.83; -5.00 2.93 28.16; -5.00 4.80 28.04; -6.66 0.28 27.13; -6.66 2.44 27.08; -6.66 -0.03 25.01; -6.66 2.75 24.97; -5.00 2.34 24.04; -5.00 0.46 23.93; -5.00 2.93 22.27; -5.00 4.81 22.15; -6.66 0.28 21.23; -6.66 2.43 21.18; -6.66 -0.03 19.12; -6.66 2.74 19.07; -5.00 2.34 18.15; -5.00 0.46 18.04; -4.99 2.93 16.38; -4.99 4.81 16.26; -6.66 0.28 15.36; -6.66 2.43 15.30; -6.66 4.90 13.25; -6.66 2.74 13.19; -4.99 2.33 12.28; -4.99 0.46 12.20; -4.99 2.93 10.49; -4.99 4.84 10.41; -6.66 0.37 9.65; -6.66 2.37 9.46; -3.34 4.87 30.85; -3.34 2.83 30.81; -1.68 2.39 29.97; -1.68 0.46 29.83; -1.68 2.93 28.16; -1.68 4.80 28.04; -3.34 0.28 27.13; -3.34 2.44 27.08; -3.34 -0.03 25.01; -3.34 2.75 24.97; -1.68 2.34 24.04; -1.68 0.46 23.93; -1.68 2.93 22.27; -1.68 4.81 22.15; -3.34 0.28 21.23; -3.34 2.43 21.18; -3.33 -0.03 19.11; -3.33 2.74 19.07; -1.67 2.34 18.13; -1.67 0.46 18.02; -1.67 2.93 16.36; -1.67 4.81 16.25; -3.34 0.28 15.34; -3.33 2.43 15.29; -3.31 -0.03 13.23; -3.31 2.74 13.17; -1.66 2.34 12.23; -1.66 0.46 12.13; -1.66 2.93 10.43; -1.67 4.85 10.32; -3.35 0.37 9.56; -3.36 2.40 9.43; -0.02 4.87 30.85; -0.02 2.83 30.81; -14.97 2.39 29.97; -14.97 0.46 29.83; -14.97 2.93 28.16; -14.97 4.80 28.04; -0.02 0.28 27.13; -0.02 2.44 27.08; -0.02 -0.03 25.01; -0.02 2.75 24.96; -14.97 2.34 24.04; -14.97 0.46 23.93; -14.97 2.93 22.26; -14.97 4.81 22.15; -0.02 0.28 21.22; -0.02 2.44 21.18; -0.01 -0.03 19.11; -0.01 2.75 19.06; -14.97 2.34 18.13; -14.97 0.46 18.01; -14.97 2.93 16.35; -14.97 4.81 16.24; -0.02 0.28 15.31; -0.01 2.44 15.26; -16.61 -0.03 13.19; -16.61 2.75 13.13; -14.97 2.34 12.19; -14.97 0.47 12.09; -14.97 2.94 10.39; -14.97 4.86 10.27; -0.03 0.37 9.45; -0.03 2.42 9.36; -14.27 1.34 6.01; -13.58 2.58 6.09; -12.18 0.11 6.22; -11.51 1.34 6.34; -14.27 3.82 6.01; -13.57 0.11 6.04; -12.19 2.58 6.27; -11.51 3.81 6.36; -10.13 1.34 6.57; -9.45 2.58 6.71; -8.05 0.11 6.79; -7.36 1.34 6.85; -10.13 3.82 6.59; -9.44 0.11 6.66; -8.05 2.58 6.85; -7.36 3.82 6.86; -5.96 1.34 6.85; -5.27 2.58 6.85; -3.89 0.11 6.66; -3.19 1.34 6.57; -5.96 3.82 6.86; -5.27 0.11 6.79; -3.87 2.58 6.71; -3.19 3.82 6.59; -1.82 1.34 6.34; -1.13 2.58 6.27; -16.36 0.11 6.04; -15.66 1.34 6.01; -1.82 3.81 6.36; -1.14 0.11 6.22; -16.35 2.58 6.09; -15.66 3.82 6.01"}, "run_times": ["structure search with the learned potential PET-MAD and D3 (288 atoms): 1,006 s on 16 vCPUs (Intel Xeon).", "r²SCAN+rVV10 relaxation of the stack in our DFT code (192 atoms): 369 s on 16 vCPUs (AMD EPYC).", "r²SCAN+rVV10 gating of the stack in our DFT code, with no result, 2 runs: 398 to 443 s each on 32 vCPUs (AMD EPYC).", "r²SCAN+rVV10 dielectric response of the bulk crystal in our DFT code (8 atoms): 21 s on 16 vCPUs (AMD EPYC)."]}